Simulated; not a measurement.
{"formula": "In4Se", "space_group": "I4/m", "property": "Bader charges", "method": {"name": "r²SCAN+rVV10, with Bader's analysis of the density", "program": "our DFT code", "known_error": "In our tests on over 100 crystals, our DFT code's and VASP's mean charges of an element differed by 0.01 e in the median, and by about 0.3 e at most, in perchlorates, where our DFT code's match a calculation with all the electrons."}, "notes": ["A Bader charge is not an oxidation state: in a salt it's usually smaller, and in an alloy it also counts how the atoms share the space.", "Our own script averages the atoms' charges, and gives any maximum of the density on a bond between two like atoms of a non-metal or metalloid to those atoms.", "Electrons between the atoms, as in an electride, count as an atom's unless the density has a maximum there."], "values": {"mean_charges_e": {"In": 0.24, "Se": -0.95}, "mean_basin_volumes_Å3": {"In": 25.1, "Se": 26.9}}, "structure": {"cell": {"a": 8.208, "c": 3.774}, "sites": [["In", "8h", 0.2182, 0.4114, 0], ["Se", "2a", 0, 0, 0]], "relaxed_in": "r²SCAN+rVV10", "starting_structure": "a calculated one from the Alexandria database"}, "ground_state": {"method": "r²SCAN+rVV10", "program": "our DFT code", "energy_above_hull_meV_per_atom": 115, "magnetic_order": "none"}, "run_times": {"this_property": ["Our DFT code, r²SCAN+rVV10 single point with Bader charges (5 atoms, 648 k-points): 15 s on 4 vCPUs (AMD EPYC)."]}}